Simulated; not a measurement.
{"formula": "Mg3Ag12Zn", "space_group": "P4/mmm", "property": "orbital make-up of the electronic states", "method": {"name": "r²SCAN, with Löwdin's projections of the states", "program": "our DFT code", "known_error": "In our tests on 61 crystals, our DFT code and VASP agreed within 0.05 eV on a centre and 1 point on a share nine times in ten, but another choice of orbitals often changes a share by 10 to 60% of itself, and typically moves a centre by 0.1 eV, or by 0.3 for an early metal's d and 0.7 for a metal's p."}, "notes": ["Our DFT code projects the states on free atoms' orbitals, made orthogonal by Löwdin's method, and our own script averages over energy, so counts and shares are approximate.", "A shell's centre is the mean energy of the middle 80% of its filled states, over all its element's atoms, and its marks are the means around their 10% and 90% points. Its count includes its share of the bonds, so a formally empty shell has one too.", "In our tests against measurement (in arXiv:1505.05245 and arXiv:2007.11150), r²SCAN put the d states of Zn and Cd 1.6 to 3.2 eV too high.", "Energies are from the Fermi level, and states are counted down to −12 eV, or −17 for Zn 3d. A shell may have gaps between its marks, so its centre is a mean and needn't be a level. Weight in a distant band can pull a mark far out, and the centre too.", "Densities of states are of both spins, and are converged to about 5%, except beside narrow peaks and in dips. Those at the Fermi level are averaged over about 0.1 eV, so beside a steep edge they take in its tail."], "caution": "Some of these results are doubtful; see the notes after them.", "structure": {"cell": {"a": 4.103, "c": 16.367}, "sites": [["Mg", "1a", 0, 0, 0], ["Mg", "2g", 0, 0, 0.2528], ["Ag", "1c", 0.5, 0.5, 0], ["Ag", "1d", 0.5, 0.5, 0.5], ["Ag", "2h", 0.5, 0.5, 0.2532], ["Ag", "4i", 0, 0.5, 0.1264], ["Ag", "4i", 0, 0.5, 0.3794], ["Zn", "1b", 0, 0, 0.5]], "relaxed_in": "r²SCAN", "starting_structure": "a calculated one from the Alexandria database"}, "values": {"filled_shells": {"Ag 4d": {"electrons_per_atom": 9.9, "centre_eV": -5.09, "lower_mark_eV": -6.2, "upper_mark_eV": -3.8}, "Zn 3d": {"electrons_per_atom": 10.0, "centre_eV": -7.71, "lower_mark_eV": -7.8, "upper_mark_eV": -7.1}}, "states_at_the_fermi_level_per_eV_per_atom": 0.25, "mean_states_per_eV_per_atom_in_ranges_from_the_fermi_level": {"−1.5 to 0 eV": 0.26, "−0.3 to 0 eV": 0.26, "0 to 0.3 eV": 0.26, "0 to 1.5 eV": 0.26}, "shares_at_the_fermi_level_percent": {"Ag 4d": 10, "the rest": 90}, "states_at_the_fermi_level_per_eV_per_atom_of_its_element": {"Ag 4d": 0.035, "Zn 3d": 0.003}}, "ground_state": {"method": "r²SCAN", "program": "our DFT code", "energy_above_hull_meV_per_atom": 8, "magnetic_order": "none"}, "notes_on_the_results": {"notes": ["Within 1.5 eV of the Fermi level the density of states, per eV and atom and averaged over about 0.1 eV, is highest (0.33) at −0.60 eV. Within 1.5 eV of the Fermi level it is lowest (0.17) at −1.25 eV.", "The rest of the states lies in shells that aren't named, such as most elements' outer s, or in no orbital, as between the atoms. At the Fermi level it is so large that the named shells are a poor description. Most metals' empty p shells aren't projected on, so their neighbours' counts and shares take in part of that weight."]}, "run_times": {"this_property": ["Our DFT code, r²SCAN single point with density of states (16 atoms, 243 k-points, 1,024-point k-mesh for the density of states): 50 s on 16 vCPUs (Intel Xeon)."]}}